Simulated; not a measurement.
{"formula": "C4H6FKN2O6S", "space_group": "P-1", "property": "band gap under pressure", "method": {"name": "r²SCAN+rVV10, from cells of slightly less and more volume with the shape and atoms relaxed, at 0 K", "program": "dft", "known_error": "In our tests of r²SCAN on nine mostly stiff crystals without moments, the gap's dE/d ln V was on average 1.0 eV from the measured one and its dE/dP 7 meV per GPa, though a soft crystal's error per GPa can be many times that."}, "notes": ["Its molecules, chains or layers are only weakly bound to one another, so the modulus, and any slope per GPa, is rough.", "The remaining notes are on the crystal's structure and ground state.", "The gap in r²SCAN+rVV10 is typically 20 to 30% too narrow, by our tests."], "caution": "Some of these results are doubtful; see the notes after them.", "structure": {"cell": {"a": 6.538, "b": 8.307, "c": 8.831, "alpha": 70.78, "beta": 74.01, "gamma": 71.89}, "sites": [["K", "2i", 0.1731, 0.152, 0.4166], ["C", "2i", 0.3077, 0.2964, 0.903], ["C", "2i", 0.3754, 0.7169, 0.3336], ["C", "2i", 0.4779, 0.5452, 0.7688], ["C", "2i", 0.4817, 0.8176, 0.1688], ["O", "2i", 0.0485, 0.4835, 0.1934], ["O", "2i", 0.034, 0.7963, 0.116], ["O", "2i", 0.0709, 0.9323, 0.7344], ["O", "2i", 0.1856, 0.3344, 0.6261], ["O", "2i", 0.272, 0.7861, 0.4427], ["O", "2i", 0.4846, 0.6966, 0.7514], ["N", "2i", 0.3552, 0.4552, 0.8985], ["N", "2i", 0.3968, 0.5447, 0.3469], ["H", "2i", 0.0427, 0.0096, 0.8038], ["H", "2i", 0.2082, 0.848, 0.7556], ["H", "2i", 0.2452, 0.231, 1.029], ["H", "2i", 0.2571, 0.5182, 0.9835], ["H", "2i", 0.313, 0.4743, 0.4512], ["H", "2i", 0.365, 0.8585, 0.0871], ["S", "2i", 0.0824, 0.3416, 0.7947], ["F", "2i", 0.4832, 0.0337, 0.8145]], "relaxed_in": "r²SCAN+rVV10", "starting_structure": "a measured one from the Crystallography Open Database"}, "values": {"gap_slope_with_pressure_meV_per_GPa": -23.3, "gap_slope_with_log_volume_eV": 0.52, "least_direct_gap_slope_with_log_volume_eV": 0.22, "hydrostatic_bulk_modulus_GPa": 22.1}, "ground_state": {"method": "r²SCAN+rVV10", "program": "dft", "energy_above_hull_meV_per_atom": 135, "band_gap_eV": 4.57, "magnetic_order": "none"}, "notes_on_the_results": {"notes": ["With 2% less and more volume (steps of 0.02 in ln V), and the shape and atoms relaxed, the pressure changes by +0.47 and −0.42 GPa, which is a bulk modulus of 22.1 GPa. Each 1% of volume changes a by 0.39%, b by 0.27% and c by 0.17%, and the angles too.", "The r²SCAN+rVV10 gap changes by −14 meV when squeezed and by +6 meV when stretched, so dE/d ln V is 0.52 eV and dE/dP is −23.3 meV per GPa. The two sides differ, so that slope is rough.", "The least direct gap changes by −6 meV when squeezed and by +3 meV when stretched, so its dE/d ln V is 0.22 eV and its dE/dP is −9.9 meV per GPa. The two sides differ, so that slope is rough.", "A slope of under 1 eV in the volume is within the method's error, so even its sign is unsure.", "The remaining notes are on the crystal's structure and ground state.", "Its volume ends 5% smaller than in the measured structure from which it began. The calculation leaves out thermal and zero-point expansion."]}, "run_times": {"this_property": ["r²SCAN+rVV10 relaxation in a fixed cell, 11 runs (42 atoms, 100 k-points): from 25 s (1 step) to 97 s (9 steps) on 16 vCPUs (AMD EPYC), summing to 11 min.", "r²SCAN+rVV10 single point with band energies, 3 runs (42 atoms, 24 k-points): from 15 s (bands at 79 k-points) to 19 s (bands at 80 k-points) on 16 vCPUs (AMD EPYC), summing to 52 s.", "Together these used 3.1 vCPU-hours."]}}